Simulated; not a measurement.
{"formula": "GaSn2Sb", "space_group": "I-42d", "property": "Mössbauer parameters", "of": {"nucleus": "121Sb"}, "method": {"name": "r²SCAN+rVV10", "program": "dft", "known_error": "In our tests its isomer shifts missed 16 measured ones by 0.5 mm/s on average, and its quadrupole couplings missed 83 measured ones of various elements, three of them Sb's, by 10% in the median."}, "notes": ["The parameters are for atoms at rest. Velocities are for the γ ray of 37.13 keV. The coupling is eQVzz, for the ground level's tabulated quadrupole moment Q of −543 mb (Stone, IAEA, INDC(NDS)-0833, 2021).", "The isomer shift is against InSb, from the density at the nucleus by a straight line that is fitted to the measured shifts of 16 sites. In our tests that line put InSb itself at +0.47 mm/s, and not at zero. How well it ranks similar crystals hasn't been tested.", "Spin–orbit coupling is left out, which can move the gradients at and beside Sn and Sb. In our tests it moved some heavy elements' by next to nothing, and Bi's in Bi₂Se₃ by over half."], "caution": "Some of these results are doubtful; see the notes after them.", "values": {"sites": {"Sb": {"isomer_shift_mm_per_s": -0.08, "quadrupole_coupling_mm_per_s": 0.04, "Vzz_1e21_V_per_m2": -0.094, "asymmetry": 0, "Vzz_axis": "along c"}}}, "structure": {"cell": {"a": 6.331, "c": 12.716}, "sites": [["Ga", "4a", 0, 0, 0], ["Sn", "8d", 0.2192, 0.25, 0.125], ["Sb", "4b", 0, 0, 0.5]], "relaxed_in": "r²SCAN+rVV10", "starting_structure": "a calculated one from the Alexandria database"}, "ground_state": {"method": "r²SCAN+rVV10", "program": "dft", "energy_above_hull_meV_per_atom": 82, "magnetic_order": "none"}, "notes_on_the_results": {"notes": ["At Sb, a coarser mesh of k-points changes the quadrupole coupling by 0.01 mm/s.", "By Löwdin's projections, Sb's valence shell holds 1.57 s and 3.36 p electrons, of which the p orbital along the axis of Vzz holds 1.13 electrons, and the two across it 1.12 each on average. These counts move charge from anions to cations, so they compare only between sites with like neighbours, and to about 0.03 electron. In our tests an imbalance of under 0.2 electron followed the gradient poorly. In a few test crystals an s electron was worth about −19 mm/s of shift, and a p electron +1.", "The remaining notes are on the crystal's structure and ground state.", "The ground state's bands, in r²SCAN+rVV10, touch or overlap only slightly, and that functional can close a real gap."]}, "run_times": {"this_property": ["r²SCAN+rVV10 single point with electric field gradients, 2 runs (8 atoms): 20 s (800 k-points) and 28 s (1,600 k-points) on 16 vCPUs (AMD EPYC).", "r²SCAN+rVV10 single point (8 atoms, 392 k-points): 45 s on 4 vCPUs (AMD EPYC).", "Together these used 16 vCPU-minutes."]}}